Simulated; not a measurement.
{"material": "amorphous SiO₂/largely crystalline HfO₂ with an oxide layer of 50% Nb and 50% Ti", "family": "dipole layers between amorphous silica and largely crystalline hafnia", "design": {"dopant": "Nb", "codopant": "Ti", "share": 50}, "added_cations_1e14_per_cm2": {"Nb": 3.63, "Ti": 3.63}, "method": "Learned potentials made this structure. NEP89 quenched the two films, and PET-MAD relaxed them, and then, with every mass set to 25 u, melted the middle of the stack at 5000 K, held it at 3200 K for 4.5 ps, cooled it to 1400 K in 9 ps and then to 100 K, and relaxed it. r²SCAN at 500 eV (PAW, Γ point, dipole correction) then relaxed it for up to 12 steps, towards 0.12 eV/Å. Atoms tagged 0 stayed where the potentials put them, and those tagged 2 moved as one body. The undoped stacks' and crystalline oxides' values were calculated beforehand in the DFT code, with the same PAW files. A threshold shift is the vacuum step of a blank, which is the same stack with a layer of HfO₂, less this stack's.", "check_against_measurements": "This method missed its check: for six elements, differences between mean shifts were 0.32 V off, where 0.25 was allowed and predicting no change gives 0.44. That supports a large change's direction, and not its size. The other quantities are unchecked. No measured shift was compared for Nb. Measured with Ti alone, in other stacks: about +0.25 V for 1 nm of its oxide (Maeng et al., Applied Physics Letters 96, 082905, 2010).", "limits": "There is no silicon channel, gate metal or fixed charge, and the layer was put at the interface by hand. The potentials have no explicit long-range electrostatics. PET-MAD's energies favour large dipoles more than r²SCAN's do, so it probably exaggerates differences between layers. The slab's free faces can set its gap. The melt's height is fixed by an assumed volume for each oxide, which the added thickness mostly repeats.", "note": "This is one small glass. Its step scatters from glass to glass by 0.6 to 1.2 V, depending on the layer, so only the mean of many is a prediction. A state's shares are as the DFT code divides it among the atoms, and another division would give other shares.", "zero_of_the_shifts": "The blank only adds HfO₂ to HfO₂, which should shift nothing, yet its vacuum step lies 0.26 ± 0.05 V from that of the stack with no layer, for an unknown cause. So the zero of these shifts is unsure by about that much, and those from the blank were mostly more negative than the measured ones. This layer's mean shift is negative from the blank and positive from the stack with no layer, so the calculation doesn't show which way it moves a threshold.", "threshold_shift_of_all_cells_V": {"mean": -0.101, "standard_error": 0.06, "cells": 127, "mean_from_the_stack_with_no_layer": 0.162}, "r2SCAN": {"vacuum_step_hafnia_less_silica_eV": -1.663, "slab_gap_eV": 3.161, "highest_filled_state_shares": {"O": 0.94, "Si": 0.02, "Hf": 0.03, "Ti": 0.01, "Nb": 0.0}, "lowest_empty_state_shares": {"O": 0.23, "Si": 0.0, "Hf": 0.03, "Ti": 0.72, "Nb": 0.02}, "threshold_shift_V": -0.26, "largest_force_left_eV_per_angstrom": 0.074, "dopants": {"Nb": {"effective_coordination_number": 4.57, "oxygen_bond_angstrom": 1.909, "share_of_its_oxygens_on_Si": 0.39, "share_of_its_oxygens_on_Hf": 0.44}, "Ti": {"effective_coordination_number": 4.84, "oxygen_bond_angstrom": 1.897, "share_of_its_oxygens_on_Si": 0.33, "share_of_its_oxygens_on_Hf": 0.61}}, "Si_O_Si_bridges": 40, "oxygens_on_one_Si": 16, "O_O_bonds": 0}, "structure_from_the_learned_potentials": {"cell_angstrom": [10.5, 10.5, 29.0], "elements": "O O O O O Si O Si O O O O Si O Si O Si O Si O O O O Si O Si Si Si O Si O O O Si O Si Si O Si Si O O Si O O Si O Si O O O O O O O Si Si O O O O Si O O O O O O Si O O Si O O O O Hf O Hf Hf Hf Hf O O O O O O O Hf O O O O O O Hf O Hf Hf O O O O O O Hf O O O O Hf O Hf O O O Hf O Hf O O O O Hf O O O O O Hf Hf Hf O O Hf Hf O O Hf O Hf Hf Hf Ti O O O O Nb O O O O Nb O Nb O Nb O Ti O O O O Ti O O Ti O", "tags": "11101000101010011001111111101001000111111101001000110011101000000100001011211122222121222121112122121111212211212121222222112212221211111211211211111111111111111111111111", "positions_angstrom": [[6.253, 0.308, 9.884], [2.285, 7.773, 9.811], [5.375, 3.144, 11.843], [7.817, 4.798, 7.904], [10.419, 3.334, 12.285], [1.522, 1.25, 6.153], [5.402, 3.393, 7.647], [4.64, 0.647, 6.284], [0.246, 7.14, 15.311], [2.52, 8.545, 5.333], [4.105, 4.348, 9.751], [1.077, 5.396, 6.634], [4.703, 0.485, 9.394], [9.558, 6.74, 7.865], [8.636, 4.002, 6.748], [9.047, 1.194, 9.023], [2.328, 7.165, 11.317], [3.071, 0.876, 6.039], [10.462, 2.067, 8.506], [0.958, 9.995, 14.67], [1.18, 5.998, 11.24], [7.587, 6.916, 9.5], [3.027, 0.63, 13.461], [9.503, 4.103, 13.387], [4.129, 0.079, 15.7], [10.063, 6.057, 11.35], [1.42, 0.728, 13.646], [1.106, 8.886, 6.05], [8.034, 6.285, 15.714], [4.436, 5.568, 5.652], [0.708, 10.421, 5.59], [0.639, 2.544, 9.888], [4.964, 9.688, 5.65], [10.241, 6.297, 6.446], [1.336, 2.779, 5.547], [7.948, 7.997, 10.679], [6.48, 5.945, 15.368], [8.346, 9.477, 10.159], [4.141, 1.16, 14.481], [7.901, 0.504, 9.996], [1.837, 8.059, 12.602], [6.66, 8.037, 11.686], [2.011, 4.146, 6.18], [7.864, 1.432, 11.378], [1.316, 8.785, 7.677], [4.153, 4.334, 8.132], [0.94, 0.961, 12.086], [5.995, 3.208, 6.123], [0.04, 7.7, 5.668], [4.352, 5.691, 7.273], [9.464, 5.19, 10.073], [9.393, 7.528, 11.263], [7.597, 3.036, 6.017], [9.241, 5.176, 5.778], [3.442, 9.948, 9.448], [1.032, 2.489, 11.473], [4.018, 3.15, 10.893], [9.753, 3.099, 7.489], [6.514, 9.505, 15.674], [5.626, 4.54, 5.258], [3.855, 8.33, 7.572], [4.02, 8.399, 5.942], [4.667, 7.1, 5.206], [5.421, 1.825, 5.518], [1.115, 1.322, 7.698], [5.517, 1.158, 13.64], [2.792, 3.655, 7.533], [5.012, 0.698, 7.868], [2.661, 8.774, 8.594], [3.067, 4.83, 5.138], [5.626, 4.615, 15.761], [8.626, 5.834, 8.834], [4.098, 0.646, 18.436], [7.902, 2.671, 18.881], [2.282, 2.07, 23.861], [3.952, 5.839, 18.108], [4.206, 9.573, 19.72], [5.88, 8.335, 19.959], [7.532, 8.467, 23.434], [2.28, 5.881, 22.339], [0.531, 8.468, 23.436], [0.532, 3.217, 23.436], [7.532, 6.994, 22.046], [9.172, 9.355, 16.154], [0.531, 9.719, 21.852], [9.554, 1.298, 16.578], [0.532, 1.746, 22.046], [5.782, 7.322, 23.86], [0.532, 4.469, 21.853], [5.912, 6.943, 18.399], [9.279, 9.761, 23.807], [4.57, 8.615, 17.866], [2.254, 5.717, 20.108], [3.883, 6.756, 11.669], [9.28, 2.07, 23.86], [7.965, 1.114, 14.174], [4.032, 8.467, 23.437], [7.53, 1.744, 22.046], [5.917, 1.7, 18.534], [5.781, 5.881, 22.338], [6.177, 6.186, 13.774], [2.288, 3.232, 19.725], [5.686, 5.708, 20.2], [9.448, 8.402, 19.99], [2.281, 7.32, 23.862], [9.219, 0.516, 20.22], [5.78, 0.632, 22.336], [9.281, 7.32, 23.861], [5.898, 0.372, 20.154], [0.467, 0.404, 18.502], [4.029, 4.467, 21.855], [0.616, 9.365, 19.777], [7.531, 9.718, 21.85], [2.226, 7.04, 18.005], [4.029, 9.717, 21.853], [2.598, 5.85, 14.328], [2.279, 9.762, 23.81], [2.28, 0.632, 22.337], [0.532, 6.995, 22.047], [9.281, 0.632, 22.335], [5.781, 2.071, 23.861], [5.78, 4.513, 23.812], [0.64, 8.624, 17.596], [9.25, 5.206, 20.179], [7.531, 3.216, 23.436], [4.031, 1.745, 22.047], [0.456, 6.06, 18.084], [4.031, 6.994, 22.05], [7.529, 4.468, 21.853], [2.278, 4.512, 23.813], [7.378, 4.419, 19.743], [9.282, 5.881, 22.337], [7.698, 9.327, 19.713], [0.071, 3.003, 18.334], [7.713, 7.935, 18.109], [0.578, 2.961, 16.079], [3.988, 4.422, 19.652], [9.281, 4.51, 23.81], [2.319, 0.321, 20.219], [2.308, 1.591, 18.576], [5.782, 9.762, 23.809], [0.571, 4.613, 19.577], [9.319, 7.383, 16.77], [4.031, 3.216, 23.437], [3.942, 3.96, 16.253], [4.073, 1.762, 10.099], [7.722, 0.232, 18.185], [7.071, 5.352, 18.094], [2.112, 4.162, 16.561], [6.853, 2.183, 12.743], [7.917, 3.623, 13.223], [1.701, 1.236, 16.679], [5.659, 7.063, 16.26], [2.818, 7.898, 16.183], [4.73, 8.816, 15.905], [6.498, 1.666, 16.544], [7.733, 0.449, 15.865], [4.434, 8.282, 14.043], [1.879, 7.421, 14.456], [2.422, 8.344, 19.524], [9.247, 1.459, 18.602], [5.648, 3.178, 19.898], [2.549, 3.144, 11.613], [9.556, 5.606, 12.817], [4.213, 3.078, 17.872], [0.39, 10.21, 16.494], [3.864, 2.63, 15.074], [0.999, 2.082, 14.386], [5.296, 7.323, 12.703], [9.856, 4.03, 14.944]]}, "structure_after_r2SCAN": {"cell_angstrom": [10.5, 10.5, 29.0], "elements": "O O O O O Si O Si O O O O Si O Si O Si O Si O O O O Si O Si Si Si O Si O O O Si O Si Si O Si Si O O Si O O Si O Si O O O O O O O Si Si O O O O Si O O O O O O Si O O Si O O O O Hf O Hf Hf Hf Hf O O O O O O O Hf O O O O O O Hf O Hf Hf O O O O O O Hf O O O O Hf O Hf O O O Hf O Hf O O O O Hf O O O O O Hf Hf Hf O O Hf Hf O O Hf O Hf Hf Hf Ti O O O O Nb O O O O Nb O Nb O Nb O Ti O O O O Ti O O Ti O", "tags": "11101000101010011001111111101001000111111101001000110011101000000100001011211122222121222121112122121111212211212121222222112212221211111211211211111111111111111111111111", "positions_angstrom": [[6.275, 0.296, 9.868], [2.318, 7.697, 9.729], [5.43, 3.168, 11.805], [7.817, 4.798, 7.904], [10.432, 3.337, 12.215], [1.522, 1.25, 6.153], [5.402, 3.393, 7.647], [4.64, 0.647, 6.284], [0.507, 7.202, 15.1], [2.52, 8.545, 5.333], [4.135, 4.358, 9.743], [1.077, 5.396, 6.634], [4.71, 0.481, 9.394], [9.558, 6.74, 7.865], [8.636, 4.002, 6.748], [9.071, 1.18, 8.942], [2.436, 7.118, 11.224], [3.071, 0.876, 6.039], [10.462, 2.067, 8.506], [1.219, 10.064, 14.482], [1.246, 5.992, 11.226], [7.599, 6.918, 9.502], [3.243, 0.688, 13.211], [9.564, 4.143, 13.319], [4.319, 0.098, 15.48], [10.129, 6.083, 11.294], [1.642, 0.784, 13.447], [1.106, 8.886, 6.05], [8.31, 6.384, 15.441], [4.436, 5.568, 5.652], [0.708, 10.421, 5.59], [0.652, 2.614, 9.843], [4.964, 9.688, 5.65], [10.241, 6.297, 6.446], [1.336, 2.779, 5.547], [8.029, 8.034, 10.615], [6.761, 5.993, 15.139], [8.408, 9.497, 10.061], [4.356, 1.165, 14.261], [7.923, 0.512, 9.912], [2.029, 8.12, 12.449], [6.758, 8.151, 11.628], [2.011, 4.146, 6.18], [7.95, 1.52, 11.226], [1.316, 8.785, 7.677], [4.153, 4.334, 8.132], [1.052, 0.981, 11.933], [5.995, 3.208, 6.123], [0.04, 7.7, 5.668], [4.352, 5.691, 7.273], [9.496, 5.199, 10.052], [9.48, 7.564, 11.179], [7.597, 3.036, 6.017], [9.241, 5.176, 5.778], [3.449, 9.934, 9.466], [1.081, 2.544, 11.407], [4.06, 3.165, 10.876], [9.753, 3.099, 7.489], [6.759, 9.566, 15.422], [5.626, 4.54, 5.258], [3.855, 8.33, 7.572], [4.02, 8.399, 5.942], [4.667, 7.1, 5.206], [5.421, 1.825, 5.518], [1.115, 1.322, 7.698], [5.753, 1.063, 13.46], [2.792, 3.655, 7.533], [5.012, 0.698, 7.868], [2.661, 8.774, 8.594], [3.067, 4.83, 5.138], [5.943, 4.651, 15.566], [8.626, 5.834, 8.834], [4.434, 0.736, 18.161], [8.221, 2.788, 18.6], [2.623, 2.203, 23.588], [4.282, 5.936, 17.873], [4.525, 9.688, 19.462], [6.193, 8.457, 19.712], [7.873, 8.601, 23.161], [2.621, 6.015, 22.066], [0.872, 8.602, 23.164], [0.873, 3.351, 23.163], [7.873, 7.128, 21.773], [9.458, 9.433, 15.94], [0.872, 9.853, 21.579], [9.853, 1.378, 16.332], [0.873, 1.88, 21.774], [6.123, 7.456, 23.587], [0.873, 4.602, 21.581], [6.231, 7.045, 18.163], [9.62, 9.895, 23.535], [4.847, 8.686, 17.633], [2.581, 5.839, 19.836], [4.0, 6.702, 11.507], [9.621, 2.203, 23.587], [8.227, 1.15, 13.942], [4.373, 8.601, 23.164], [7.871, 1.878, 21.773], [6.242, 1.819, 18.275], [6.122, 6.014, 22.065], [6.363, 6.193, 13.56], [2.62, 3.349, 19.451], [6.032, 5.825, 19.931], [9.762, 8.528, 19.738], [2.622, 7.454, 23.59], [9.543, 0.65, 19.957], [6.121, 0.765, 22.063], [9.622, 7.454, 23.589], [6.235, 0.495, 19.886], [0.775, 0.513, 18.246], [4.37, 4.601, 21.582], [0.93, 9.485, 19.521], [7.872, 9.852, 21.578], [2.554, 7.134, 17.814], [4.37, 9.851, 21.58], [2.819, 5.875, 14.087], [2.62, 9.896, 23.538], [2.621, 0.766, 22.064], [0.872, 7.129, 21.774], [9.622, 0.766, 22.062], [6.122, 2.205, 23.588], [6.121, 4.646, 23.54], [0.95, 8.719, 17.382], [9.589, 5.318, 19.916], [7.872, 3.35, 23.164], [4.372, 1.879, 21.774], [0.785, 6.15, 17.844], [4.372, 7.127, 21.777], [7.87, 4.602, 21.58], [2.619, 4.646, 23.54], [7.727, 4.532, 19.469], [9.622, 6.015, 22.065], [8.01, 9.449, 19.457], [0.386, 3.1, 18.085], [8.009, 8.063, 17.862], [0.867, 3.043, 15.858], [4.322, 4.527, 19.393], [9.622, 4.644, 23.537], [2.647, 0.46, 19.947], [2.652, 1.705, 18.301], [6.123, 9.896, 23.537], [0.901, 4.714, 19.315], [9.59, 7.455, 16.536], [4.372, 3.35, 23.165], [4.244, 3.999, 15.998], [4.096, 1.763, 10.104], [8.05, 0.334, 17.918], [7.442, 5.485, 17.834], [2.433, 4.22, 16.325], [6.973, 2.242, 12.617], [7.969, 3.7, 13.202], [2.006, 1.321, 16.434], [5.942, 7.117, 16.023], [3.098, 7.934, 15.977], [4.997, 8.859, 15.679], [6.792, 1.737, 16.286], [8.008, 0.492, 15.625], [4.58, 8.292, 13.849], [2.152, 7.458, 14.275], [2.744, 8.473, 19.306], [9.563, 1.567, 18.321], [5.983, 3.302, 19.627], [2.584, 3.205, 11.578], [9.618, 5.646, 12.758], [4.519, 3.154, 17.63], [0.674, 10.284, 16.291], [4.164, 2.664, 14.812], [1.283, 2.172, 14.164], [5.411, 7.304, 12.529], [10.002, 4.052, 14.852]]}, "run_times": ["melt and quench of 2 cells with the learned potential PET-MAD, 64 runs (170 atoms): 3,146 to 6,176 s each on 4 vCPUs (AMD EPYC, Intel Xeon).", "r²SCAN relaxation, 128 runs (170 atoms): 121 to 944 s each on 16 vCPUs (AMD EPYC, Intel Xeon).", "HSE06 single point, 4 runs (170 atoms): 525 to 1,645 s each on 16 vCPUs (AMD EPYC, Intel Xeon)."]}